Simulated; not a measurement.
{"fragment": "CCHCHCHCC", "formula": "C6H3", "face": "Mo(321)", "about": "Part of a network of reactions for the thermal atomic layer deposition of Mo on itself. The slab was cut from the crystal at rev-vdW-DF2's lattice (a = 3.149 Å), and is 8.2 Å thick, with its lowest 45% of atoms held. It has narrow (110) terraces, between close-packed steps. In rev-vdW-DF2's tests of this slab with Cl, CO and an adatom, a finer k-mesh than the energies' moved an energy of adsorption by up to 0.02 eV (0.9%), a wider cell (where the site was the same) by 0.010 eV (0.5%), and more held layers by 0.007 eV (0.4%), where the percentages are of those energies' mean size.", "method": "Plane-wave PAW DFT. rev-vdW-DF2 made the structures and vibrations, from starts that learned potentials proposed, and r²SCAN+rVV10, optB88-vdW and RPBE are single points on those structures. optB88-vdW is close kin to rev-vdW-DF2, so their agreement shows little, and RPBE has no dispersion, so it binds large fragments too weakly. A star marks what is adsorbed. Each fragment is alone in its cell on a clean face, where a film that grows is crowded and rough. Energies are electronic, with no zero-point energy unless they say so. The slab is Mo66, with its lowest 30 atoms held, in a cell of 1.11 nm² by 25 Å, with a dipole correction. Its k-mesh is 2×2 shifted for structures and 3×3 for energies, which are extrapolated from a Gaussian smearing of 0.2 eV. Each energy had a search for lower electronic states. rev-vdW-DF2's also tested for a magnet, and the other methods have spin only where it found one. Free molecules and solids were relaxed in rev-vdW-DF2 too, in cells and meshes of their own, and each method has one cutoff for them and the slab. Atoms count as bonded within 1.22 times the sum of their covalent radii plus 0.1 Å, and hollows of different stacking aren't told apart. Wavenumbers are with the slab held still, so by the reduced mass the stretch of a bond to one of its atoms is too low, by up to about half where that atom is much the lighter.", "search": "The learned potential PET-MAD relaxed 112 starts, which were made by docking it at random sites. It then tried 96 changes to the lowest. Another learned potential relaxed 144 more starts. DFT relaxed 4 of the proposed structures.", "known_errors": ["Against 9 binding energies of H, O and small molecules on Ru, Rh and Ir, derived from measurements, the mean absolute error was 0.33 eV (29% of the mean size) in rev-vdW-DF2, 0.49 (43%) in r²SCAN+rVV10, 0.33 (29%) in optB88-vdW and 0.29 (25%) in RPBE. In rev-vdW-DF2, all of them were too strong. RPBE's error is mostly that of NH₃ and two alkanes, which it binds too weakly or not at all. In rev-vdW-DF2, 7 differences between them of over 0.2 eV (0.61 on average) were 25% off, and 100% had the right sign. So rev-vdW-DF2 missed our pass mark (0.2 eV and 25%, with differences under 50% off and 85% right in sign). Trends between faces are barely tested. No measured case had a halogen, a precursor or a large ligand, or was on Mo or a compound.", "A random 75 early fragments were searched again, about three times as hard and from another seed. In rev-vdW-DF2 that found a state over 0.1 eV lower (3% of a mean formation energy) in 6 of them, by at most 0.8 eV. The larger ones among them had had about 50 to 65 starts on PET-MAD, where later ones have 112."], "first_starts_that_became_something_else_on_PET-MAD": {"cyclo[C(C)CCHCHCH]*": 2, "cyclo[CCH(CHCC)CH]*": 1, "cyclo[CCCCHCHCH]*": 1, "CHCCHCHCC*": 1, "others": 1}, "formation_energy_eV": {"reaction": "6 CH4(g) → CCHCHCHCC* + 10.5 H2(g)", "rev-vdW-DF2": 4.39, "r²SCAN+rVV10": 5.07, "optB88-vdW": 4.61, "RPBE": 6.56, "range": "2.17 eV, 42% of their mean size (0.68 eV without RPBE)", "signs": "agree"}, "in_rev-vdW-DF2": {"bonded": "C to 3 Mo; C to 4 Mo (×2); C to 1 Mo (×2); C to 2 Mo", "bonds_to_the_slab_Å": {"C1–Mo(s)": [2.02, 2.14, 2.18], "C2–Mo(s)": [2.33, 2.35, 2.44, 2.48], "C3–Mo(s)": [2.23], "C5–Mo(s)": [2.59, 2.62], "C7–Mo(s)": [2.23], "C9–Mo(s)": [2.15, 2.16, 2.17, 2.24]}, "own_bonds_Å": {"C1–C2": 1.41, "C2–C3": 1.45, "C3–H4": 1.1, "C3–C5": 1.44, "C5–H6": 1.09, "C5–C7": 1.44, "C7–H8": 1.1, "C7–C9": 1.44}, "bader_charge_e": -2.56, "bader_charges_e": {"C1": -0.83, "C2": -0.47, "C3": -0.18, "H4": 0.04, "C5": -0.16, "H6": 0.04, "C7": -0.16, "H8": 0.04, "C9": -0.88}, "work_function_eV": {"clean": 4.45, "with_it": 4.18}, "d_band_centre_of_the_bonded_atoms_when_clean_eV": -0.2, "largest_move_of_a_slab_atom_Å": 0.18, "wavenumbers_cm-1": "169 211 297 302 318 389 411 420 445 474 521 610 704 728 767 856 915 1000 1115 1150 1243 1305 1347 1372 3009 3012 3058", "poses_and_their_eV_above_it_on_the_structures_mesh": [["C to 3 Mo; C to 4 Mo (×2); C to 1 Mo (×2); C to 2 Mo", 0.0], ["C to 4 Mo; C to 3 Mo (×2); C to 1 Mo (×2); C to 2 Mo", 0.11], ["C to 4 Mo; C to 3 Mo (×2); C to 1 Mo (×2); C to 2 Mo", 0.22], ["C to 4 Mo; C to 3 Mo (×3); C to 1 Mo (×2)", 0.31]], "structure_Å": "C1 0.00 0.00 0.30; C2 0.28 -1.37 0.48; C3 -0.04 -2.16 1.65; H4 -0.66 -1.71 2.43; C5 0.69 -3.35 2.01; H6 0.41 -3.80 2.97; C7 1.99 -3.71 1.49; H8 2.71 -4.18 2.17; C9 2.36 -3.36 0.15; Mo(s) -1.06 -0.73 -1.46; Mo(s) 1.90 -0.11 -0.67; Mo(s) -0.10 1.79 -0.62; Mo(s) 1.01 -2.59 -1.37; Mo(s) -1.08 -3.41 0.12; Mo(s) 0.97 -5.11 0.09; Mo(s) 3.07 -4.53 -1.53; Mo(s) 3.91 -2.11 -0.68"}, "run_times": ["a search for a fragment's poses with the learned potential PET-MAD (75 atoms): 448 s on 16 vCPUs (AMD EPYC).", "relaxations with a learned potential, and not DFT (75 atoms): 26 s on one shared H100.", "rev-vdW-DF2 relaxation of a slab, 5 runs (66 to 75 atoms): 29 to 308 s each on 16 vCPUs (AMD EPYC, Intel Xeon).", "rev-vdW-DF2 single point on a slab, with a search for lower electronic states, 3 runs (66 to 75 atoms): 16 to 975 s each on 16 vCPUs (AMD EPYC, Intel Xeon).", "r²SCAN+rVV10 single point on a slab, with a search for lower electronic states, 2 runs (66 to 75 atoms): 117 to 245 s each on 16 vCPUs (AMD EPYC).", "optB88-vdW single point on a slab, with a search for lower electronic states, 2 runs (66 to 75 atoms): 36 to 53 s each on 16 vCPUs (AMD EPYC, Intel Xeon).", "RPBE single point on a slab, with a search for lower electronic states, 2 runs (66 to 75 atoms): 34 to 84 s each on 16 vCPUs (AMD EPYC).", "rev-vdW-DF2 force constants of an adsorbate by finite differences in the DFT code, 2 runs (75 atoms): 479 to 505 s each on 16 vCPUs (AMD EPYC, Intel Xeon)."]}